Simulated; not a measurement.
{"formula": "Pb6B10O21", "space_group": "P-1", "property": "point defect", "of": {"defect": "Cl on O's site", "site": ["O", "2i", 0.4475, 0.7778, 0.471]}, "method": {"name": "DD-RSH-CAM supercell at one k-point, with the atoms held where r²SCAN left them after a search in PBEsol, and corrected for its size", "program": "VASP 6.6.1, with our DFT code for the band gap and the permittivities, and pydefect 0.10.1 for the correction", "known_error": "Seventeen donors' levels were 0.19 eV from measured ones on average, but the six deeper than 0.1 eV were 0.4 off and the worst 1.7."}, "notes": ["VASP then ran DD-RSH-CAM on six of the defect's structures and on the perfect cell, with the atoms held. Those are the states that were stable in r²SCAN or might become so, and the hybrid hasn't tested any other charge. The valence-band top is the perfect cell's highest level, moved by r²SCAN's step from its k-point to the true top, and the gap of 5.5 eV is DD-RSH-CAM's by our DFT code. These values leave out spin–orbit coupling, which narrows the ground state's gap by 0.22 eV. DD-RSH-CAM's share of exact exchange falls from 100% at short range to 27% at long range, which is the inverse of the crystal's electronic permittivity, and is half way between at 0.4 Å.", "Only the nearest neighbours are listed, so longer bonds may be left out.", "The remaining notes are on the crystal's structure and ground state.", "The gap in r²SCAN is typically 20 to 30% too narrow, by our tests.", "With spin–orbit coupling a gap in r²SCAN is usually too narrow, so it needn't be nearer the real one than the gap without."], "caution": "Some of these results are doubtful; see the notes after them.", "structure": {"cell": {"a": 6.848, "b": 7.007, "c": 11.185, "alpha": 82.92, "beta": 78.3, "gamma": 61.16}, "sites": [["Pb", "2i", 0.0344, 0.7608, 0.5898], ["Pb", "2i", 0.241, 0.2638, 0.064], ["Pb", "2i", 0.3438, 0.1433, 0.6986], ["B", "2i", 0.1674, 0.5344, 0.2979], ["B", "2i", 0.2179, 0.869, 0.9451], ["B", "2i", 0.2768, 0.8255, 0.2415], ["B", "2i", 0.4444, 0.5672, 0.796], ["B", "2i", 0.4727, 0.3291, 0.4272], ["O", "1a", 0, 0, 0], ["O", "2i", 0.0312, 0.4816, 0.7112], ["O", "2i", 0.1135, 0.7674, 0.2938], ["O", "2i", 0.2328, 0.0375, 0.2379], ["O", "2i", 0.2455, 0.4286, 0.4179], ["O", "2i", 0.2604, 0.6828, 0.8919], ["O", "2i", 0.3519, 0.4227, 0.2002], ["O", "2i", 0.3717, 0.6641, 0.6739], ["O", "2i", 0.3737, 0.9359, 0.9455], ["O", "2i", 0.4475, 0.7778, 0.471], ["O", "2i", 0.4989, 0.6697, 0.2001]], "relaxed_in": "r²SCAN", "starting_structure": "a measured one from the Crystallography Open Database"}, "values": {"host_band_gap_eV": 5.52, "stable_charges": [1, 0, -1], "further_charges_may_be_stable": true, "transition_levels": [{"charges": "+1/0", "above_valence_band_eV": 4.32, "below_conduction_band_eV": 1.2}, {"charges": "0/-1", "above_valence_band_eV": 4.5, "below_conduction_band_eV": 1.02}]}, "ground_state": {"method": "r²SCAN", "program": "our DFT code", "energy_above_hull_meV_per_atom": 1, "magnetic_order": "none"}, "notes_on_the_results": {"notes": ["Charges from +1 to −3 were calculated, in a supercell of 111 atoms whose images lie 11.9 Å apart. There, at one mean-value k-point, away from Γ, VASP relaxed 21 defect structures with PBEsol, and then, with r²SCAN, the best at each charge that the defect held. A relaxation stops, often at its first step in the second functional, once it is predicted to gain under 4 meV more in the first or 8 meV in the second, and that gain is counted. One that runs out of steps may have up to 50 meV left. The size correction (after Kumagai and Oba) uses a static permittivity taken as 10.6 to 19.3 by axis. In our DFT code's perturbation theory with r²SCAN a polar vibration is too near zero in frequency to fix the permittivity, and that vibration is taken as real and very soft. Of three sites it is on the one that is lowest at a charge of +1, by 0.79 and 1.15 eV in PBEsol. Its other charges were started only there, and on another site its levels may differ. Of the eleven sites that O has, only three were calculated.", "The study in r²SCAN has these doubts. A charge more negative than −1 would be unusual for this defect, and isn't counted. Its last electrons may be trapped on the host's atoms beside it. By this method an electron also traps itself in the perfect crystal, by 0.71 eV, so no more than the rest of its depth binds it to the defect. Whether a charge more negative than −1 is stable isn't known, since that turns on an energy that this method can't give. The hybrid ran only on its structures, so a level beside a charge of −2 isn't settled here either.", "As the Fermi level rises through the gap, the defect's charge seems to go from +1 to 0, then −1, then −2, then −3. (+1/0) lies 4.32 eV above the valence-band top and 1.20 eV below the conduction-band bottom. (0/−1) lies 4.50 eV above the valence-band top and 1.02 eV below the conduction-band bottom. (−1/−2) isn't settled, and came out 4.90 eV above the valence-band top and 0.62 eV below the conduction-band bottom. (−2/−3) isn't settled, and came out 4.95 eV above the valence-band top and 0.57 eV below the conduction-band bottom.", "Counting from the valence-band top, the study from r²SCAN's energies, in HSE06's gap of 4.4 eV, has (+1/0) at 3.16 eV; (0/−1) unsettled at 3.97 eV; (−1/−2) at 4.06 eV; (−2/−3) at 4.11 eV. That puts (+1/0) 1.20 eV, (−1/−2) 0.30 eV and (−2/−3) 0.24 eV below HSE06's conduction-band bottom. That study's energy at a charge of 0 isn't plain r²SCAN's, whose self-interaction tends to spread a carrier. The trapped electron's energy is taken from its orbital, as calculated in the same structure without that carrier. Not all of that study's levels are settled.", "At a charge of +1, it has 3 B at 2.38 to 3.14 Å, 4 Pb at 2.70 to 3.30 Å and 1 O at 2.82 Å, where O had 3 B at 1.34 to 3.16 Å, 2 Pb at 2.31 to 2.92 Å and 1 O at 2.35 Å, and lies 0.5 Å off the site, and one O atom has moved 1.2 Å towards the defect's site. At a charge of 0, with one unpaired electron and 51% of the atoms' spin on one Pb, it has 3 B at 2.41 to 3.17 Å, 4 Pb at 2.67 to 3.34 Å and 1 O at 2.85 Å, where O had 3 B at 1.34 to 3.16 Å, 2 Pb at 2.31 to 2.92 Å and 1 O at 2.35 Å, and lies 0.6 Å off the site, and one O atom has moved 1.2 Å towards the defect's site. At a charge of −1, it has 4 B at 2.42 to 3.36 Å, 4 Pb at 2.67 to 3.39 Å and 2 O at 2.87 to 2.95 Å, where O had 3 B at 1.34 to 3.16 Å, 2 Pb at 2.31 to 2.92 Å and 2 O at 2.35 to 2.40 Å, and lies 0.7 Å off the site, and one O atom has moved 1.3 Å towards the defect's site. At a charge of −2, with one unpaired electron and 57% of the atoms' spin on one Pb, it has 1 B at 2.06 Å, where O had 1 B at 1.34 Å, and lies 0.5 Å off the site, and one O atom has moved 1.3 Å towards the defect's site. At a charge of −3, it has 4 B at 2.44 to 3.33 Å, 4 Pb at 2.65 to 3.42 Å and 1 O at 2.91 Å, where O had 3 B at 1.34 to 3.16 Å, 3 Pb at 2.31 to 3.45 Å and 1 O at 2.35 Å, and lies 0.6 Å off the site, and one O atom has moved 1.3 Å towards the defect's site.", "With self-interaction taken out, the study in r²SCAN traps an electron 1.20 eV from the conduction-band bottom, at a charge of 0. Methods can differ by half an eV or more on such a carrier, even on one structure.", "The charge 0 is stable by only 0.09 eV, which is within this method's error, so it may not be stable at all. In the study in r²SCAN, the last electron at a charge of −1 is bound hardly more deeply, if at all, than one that traps itself in the perfect crystal, which gains 0.71 eV with its self-interaction avoided. So it may belong or pass to the host, and that charge may not be stable. In our tests on nine oxides of Zn, Cd or main-group metals, DD-RSH-CAM's gap was always wider than the measured one, by 0.7 eV on average. So this gap may be too wide, and levels may lie nearer one edge or both than is given."]}, "run_times": {"this_property": ["Our DFT code, r²SCAN DFPT permittivity and Born charges with their ground state (37 atoms, 24 k-points, further k-points of its own for the field's response): 33 s on 16 vCPUs (Intel Xeon).", "Our DFT code, RPA@r²SCAN dielectric matrix at one q-point with its ground state (37 atoms, 4 k-points, 1,920 empty bands, 150 eV screening cutoff): 1.9 min on 16 vCPUs (AMD EPYC).", "Our DFT code, DD-RSH-CAM single point (37 atoms, 18 k-points): 3.4 min on 16 vCPUs (Intel Xeon).", "Our DFT code, DD-RSH-CAM's screened stand-in single point with band energies (37 atoms, 18 k-points, bands at 3 k-points): 4.1 min on 16 vCPUs (Intel Xeon).", "Our DFT code, r²SCAN single point (37 atoms, 24 k-points): 6 s on 16 vCPUs (AMD EPYC).", "Our DFT code, HSE06 single point with band energies (37 atoms, 18 k-points, bands at 3 k-points): 3.5 min on 16 vCPUs (AMD EPYC).", "Our DFT code, r²SCAN single point with band energies (37 atoms, 48 k-points, bands at 4 k-points): 16 s on 16 vCPUs (AMD EPYC).", "Our DFT code, r²SCAN DFPT Γ-point phonons, permittivity and Born charges with their ground state (37 atoms, 24 k-points, further k-points of its own for the field's response): 2.1 min on 16 vCPUs (Intel Xeon).", "pydefect, finite-size charge corrections, 36 runs: 2 to 6 s each on 4 vCPUs (AMD EPYC), summing to 1.7 min.", "Its runs, timed or not, include those on the perfect crystal, and the semilocal search for the defect's structures."]}}